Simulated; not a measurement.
{"formula": "Cu2CdSnSe4", "space_group": "I-42m", "property": "relaxed structure and ground state", "method": {"name": "BLYP", "program": "dft", "in_general": "The crystal is relaxed with density functional theory in a plane-wave PAW code, using BLYP, a GGA functional, with spin. DFT starts from a learned potential's guess (PET-MAD or PET-OMat) where that lies near the starting structure, and from the starting structure too where the guess goes far. A few collinear magnetic orders are tried wherever a moment survives, and the relaxation keeps the starting symmetry unless such an order lowers it. All this is at 0 K, for perfectly ordered crystals, without zero-point energy, spin–orbit coupling, a Hubbard U or long-range dispersion forces."}, "values": {"volume_Å3_per_atom": 27.14, "density_g_per_cm3": 5.16, "formation_energy_eV_per_atom": -0.406, "band_gap_eV": 0.0, "magnetic_order": "none"}, "structure": {"cell": {"a": 6.044, "c": 11.885}, "sites": [["Cu", "4d", 0, 0.5, 0.25], ["Cd", "2a", 0, 0, 0], ["Sn", "2b", 0, 0, 0.5], ["Se", "8i", 0.2449, 0.2449, 0.3599]], "relaxed_in": "BLYP", "starting_structure": "a measured one from the Crystallography Open Database", "before_relaxation": {"space_group": "I-42m", "cell": {"a": 5.834, "c": 11.404}, "sites": [["Cu", "4d", 0, 0.5, 0.25], ["Cd", "2a", 0, 0, 0], ["Sn", "2b", 0, 0, 0.5], ["Se", "8i", 0.2379, 0.2379, 0.3624]]}}, "measured": ["Measured at an unlisted temperature: a = 5.834 Å and c = 11.404 Å (Olekseyuk et al., Journal of Alloys and Compounds 340, 141, 2002; COD 1531985). The relaxed volume is 11.9% larger. In the measured cell, the relaxed fractional coordinates put every atom within 0.07 Å of its measured place."], "notes_on_the_results": {"notes": ["Relaxed Cu₂CdSnSe₄: space group I-42m, 8 atoms in the primitive cell, 27.14 Å³ per atom, 5.16 g/cm³", "Neighbours: Cu has 4 Se at 2.50 Å [CuSe₄ tetrahedron, angles 106 to 117°]. Cd has 4 Se at 2.74 Å [CdSe₄ tetrahedron, angles 105 to 112°]. Sn has 4 Se at 2.67 Å [SnSe₄ tetrahedron, angles 103 to 113°]. Se has 2 Cu at 2.50 Å, 1 Sn at 2.67 Å and 1 Cd at 2.74 Å.", "Formation energy: −0.406 eV per atom, from fcc Cu (space group Fm-3m), hcp Cd (space group P6_3/mmc), grey Sn (space group Fd-3m) and trigonal Se (space group P3_121).", "Magnetism: no moments. No lower state came from starting with parallel spins.", "Band gap (BLYP): none, or under 0.05 eV, as the valence and conduction bands touch or nearly do. The density of states at the Fermi level, averaged over about 0.1 eV, is 0.03 per eV per atom."]}, "run_times": {"this_calculation": ["BLYP single point, 5 runs (8 atoms): from 6 s (147 k-points, light settings) to 30 s (432 k-points) on 4 vCPUs, summing to 79 s.", "BLYP relaxation (8 atoms, 200 k-points, 6 steps): 29 s on 4 vCPUs (Intel Xeon).", "BLYP single point with band energies, 2 runs (8 atoms, 200 k-points): 19 s (bands at 3 k-points) and 22 s (bands at 112 k-points) on 4 vCPUs (Intel Xeon).", "BLYP single point with band energies (8 atoms, 200 k-points, bands at 301 k-points): 44 s on 16 vCPUs (Intel Xeon).", "Together these used 22 vCPU-minutes."]}}